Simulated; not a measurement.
{"formula": "SrNi4Sn2", "space_group": "I4/mcm", "property": "relaxed structure and formation energy", "method": {"name": "r²SCAN", "program": "dft", "known_error": "On alloys and other crystals with few anions or none in our tests, it missed measured formation enthalpies by 0.05 eV per atom and volumes by 1.5% on average. Its competing phases and elements may have used one too. Put on one zero, their energies agreed within 0.13 meV per atom in nine of ten, but about one magnetic run in fifty ended in another state."}, "notes": ["A learned potential took the relaxation's first steps, and DFT finished it. No distortion of lower symmetry was looked for, except any that an order of spins or orbitals brings, so the crystal may be unstable against one.", "The values with spin–orbit coupling rest on a further run, with no atom moved. All the others leave it out.", "The hull is built from a list of measured and predicted phases of these elements, in the same method. Most of those were relaxed by a learned potential and then loosely by DFT, which in a few left the potential's cell as it was.", "In our tests the cohesive energies of 22 transition metals missed by 0.4 eV per atom on average, and a compound carries its elements' errors in proportion.", "The states at the Fermi level are averaged over about 0.1 eV.", "Our list of phases has no other structure of this formula, so none was compared.", "r²SCAN puts grey tin, the reference for Sn, about 0.1 eV per atom too far below white tin, the metal (against the real difference in Mehl et al., arXiv:2010.07168). So a metal's formation energy can be about 0.1 eV too high for each Sn atom, as our fit to measured intermetallics also finds, with a wide scatter. That changes its energy above the hull only where elemental Sn is a competing phase."], "structure": {"cell": {"a": 7.839, "c": 7.718}, "sites": [["Sr", "4a", 0, 0, 0.25], ["Ni", "16l", 0.1345, 0.6345, 0.1615], ["Sn", "8h", 0.3392, 0.8392, 0]], "relaxed_in": "r²SCAN", "before_relaxation": {"source": "a calculated one from the Materials Project", "space_group": "I4/mcm", "cell": {"a": 7.839, "c": 7.728}, "sites": [["Sr", "4a", 0, 0, 0.25], ["Ni", "16l", 0.1339, 0.6339, 0.1615], ["Sn", "8h", 0.3388, 0.8388, 0]]}}, "values": {"formation_energy_eV_per_atom": -0.287, "energy_above_hull_meV_per_atom": 17, "cohesive_energy_eV_per_atom": 4.13, "band_gap_eV": 0.0, "states_at_fermi_level_per_eV_per_atom": 0.66, "unenhanced_sommerfeld_coefficient_mJ_per_K2_per_mol_of_atoms": 1.56, "density_g_per_cm3": 7.84, "volume_Å3_per_atom": 16.94, "magnetic_order": "none", "formation_energy_with_spin_orbit_eV_per_atom": -0.287, "band_gap_with_spin_orbit_eV": 0.0, "states_at_fermi_level_with_spin_orbit_per_eV_per_atom": 0.66, "dimensions_of_bonding": 3, "is_polar": false, "nearest_neighbours_Å": {"Ni–Ni": 2.49, "Ni–Sn": 2.59, "Sr–Ni": 3.13}, "neighbours": {"Sr": "8 Ni at 3.13 Å, 8 Sn at 3.52 Å and 2 Sr at 3.86 Å", "Ni": "5 Ni (3 at 2.49 to 2.51 and 2 at 2.90 to 2.98 Å), 4 Sn (1 at 2.59, 1 at 2.63 and 2 at 2.64 Å) and 2 Sr at 3.13 Å", "Sn": "8 Ni (2 at 2.59, 2 at 2.63 and 4 at 2.64 Å) and 4 Sr at 3.52 Å"}, "shortest_distances_of_other_pairs_Å": {"Sn–Sn": 3.56}, "lowest_mixture_of_other_formulas": [{"formula": "Ni3Sn2", "space_group": "Pnma", "share_of_atoms": 0.357, "formation_energy_eV_per_atom": -0.215, "structure_is_from": "the Materials Project"}, {"formula": "Ni", "share_of_atoms": 0.357}, {"formula": "SrSn", "space_group": "Cmcm", "share_of_atoms": 0.286, "formation_energy_eV_per_atom": -0.795, "structure_is_from": "the Materials Project"}], "energy_above_that_mixture_meV_per_atom": 17}, "notes_on_the_results": {"notes": ["The formation energy is relative to fcc Sr (ferromagnetic in r²SCAN, unlike the real metal; the moments lower it by about 8 meV per atom), ferromagnetic fcc Ni and grey Sn.", "The relaxed crystal is itself among the listed phases, one from the Materials Project, and the Materials Project or the COD lists a sample in its space group.", "No lower state came from starting with parallel or opposed spins."]}, "run_times": {"relaxation_and_ground_state": ["r²SCAN single point, 8 runs (14 atoms): from 16 s (192 k-points, light settings) to 43 s (192 k-points, spin-polarised, light settings) on 4 vCPUs (AMD EPYC), summing to 3.8 min.", "r²SCAN single point, 3 runs (14 atoms, 192 k-points, spin-polarised, light settings): 12 to 17 s each on 16 vCPUs (AMD EPYC), summing to 45 s.", "r²SCAN relaxation (14 atoms, 192 k-points, 5 steps): 10 s on 16 vCPUs (AMD EPYC).", "r²SCAN single point with band energies (14 atoms, 192 k-points, bands at 94 k-points): 12 s on 16 vCPUs (AMD EPYC).", "r²SCAN single point with density of states (14 atoms, 5×5×5 k-mesh, 10×10×10 k-mesh for the density of states): 10 s on 16 vCPUs (AMD EPYC).", "r²SCAN+SOC single point with density of states (14 atoms, 5×5×5 k-mesh, 10×10×10 k-mesh for the density of states): 46 s on 16 vCPUs (AMD EPYC).", "Together these used 48 vCPU-minutes."]}}